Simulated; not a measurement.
{"formula": "Mg14ZrCu", "space_group": "Amm2", "property": "optical response and colour of a metal", "method": {"name": "r²SCAN", "program": "dft", "known_error": "In our tests on 21 metals, its reflectance near 633 nm missed the measured one by 4 percentage points in the median, but by 19 to 28 in copper, TiN and AuAl₂, and in an earlier test by 38 in VN."}, "notes": ["The spectrum is that of independent particles, without local fields or spin–orbit coupling. The free electrons' damping isn't calculated, but taken as 0.1 eV. The transitions between bands are smeared by 0.1 eV, and their lifetimes, which would smooth peaks and dips, are left out.", "A reflectance is a flat surface's at normal incidence, and the colour is that of its mirror reflection in daylight. They and ε are means over polarisations. The film is free-standing and has that mean ε, and the sunlight is AM1.5G. The sphere is far smaller than the wavelength, and a value for a range is a mean over photon energy.", "The lowest plasmon is taken as the first energy at which ε₁ rises through zero with an ε₂ under 2, or under 5 if that zero is sharp. The strongest peak of energy loss can lie far higher. Over 8 eV ε₁ often grazes zero, so the plasmon can be many eV wide, and another zero could have counted. Its energy hasn't been tested against measurement."], "values": {"unscreened_plasma_energy_of_free_electrons_eV": 3.67, "least_unscreened_plasma_energy_over_polarisations_eV": 2.85, "polarisation_of_plasmon_and_onset": "along c", "lowest_plasmon_eV": 11.46, "interband_onset_eV": null, "reflectance_percent": {"450 nm": 78, "550 nm": 78, "633 nm": 79, "650 nm": 79}, "permittivity_at_633_nm": {"ε1": -25, "ε2": 20}, "interband_ε2": {"0.5 eV": 144, "0.75 eV": 94, "1 eV": 75, "1.25 eV": 56, "1.5 eV": 38, "2 eV": 19, "3 eV": 6.7, "5 eV": 1.5}, "plasmonic_quality_−ε1/ε2_at_633_nm": 1.3, "colour_CIELAB": {"L*": 91, "a*": 1, "b*": 0, "C*": 1}, "sunlight_absorbed_by_an_opaque_piece_percent": 21, "daylight_through_a_10_nm_film_percent": 20, "width_of_hyperbolic_range_eV": 0.0, "absorption_of_a_small_sphere_in_water_um2_per_um3": {"400 to 700 nm": 10, "700 to 1350 nm": 2.3}, "mean_interband_ε2_from_800_to_2500_nm": 76}, "structure": {"cell": {"a": 10.016, "b": 6.168, "c": 11.156}, "sites": [["Mg", "2a", 0, 0, 0], ["Mg", "2a", 0, 0, 0.4978], ["Mg", "4c", 0.2468, 0, 0.662], ["Mg", "4c", 0.2797, 0, 0.1486], ["Mg", "4d", 0, 0.2448, 0.2487], ["Mg", "4e", 0.5, 0.2385, 0.7642], ["Mg", "8f", 0.2574, 0.249, 0.4136], ["Zr", "2b", 0.5, 0, 0.5124], ["Cu", "2b", 0.5, 0, 0.984]], "relaxed_in": "r²SCAN", "starting_structure": "a calculated one from the Alexandria database"}, "ground_state": {"method": "r²SCAN", "program": "dft", "energy_above_hull_meV_per_atom": 63, "magnetic_order": "none"}, "notes_on_the_results": {"notes": ["The free electrons' plasma energy is 3.67 eV (2.9 along a, 3.9 along b and 4.1 along c). The plasmon is given for light polarised along c, where the crystal conducts best. With the transitions between bands, the lowest plasmon lies at 11.46 eV, where that polarisation's ε₁ rises through zero and ε₂, with the free electrons' part, is 0.18.", "For light polarised along c, the ε₂ of the transitions between bands is already over 1 at 0.3 eV, the lowest energy that is looked at, so no onset is given. A clear window, in which it stays under 1 just above the plasmon, is looked for only where the plasmon lies under 5 eV.", "At 633 nm, depending on the polarisation, it reflects 82% along a, 78% along b and 77% along c, a contrast of 5 points.", "The absorption of a small sphere of it in water has no strong, clear peak between 0.5 and 5 eV, but rises to 239 μm² per μm³ by 5 eV. The sphere's plasmon needs ε₁ near −3.5 and a small ε₂.", "From 0.33 eV to 1.00 eV, ε₁ is negative for one polarisation and positive for another. But to count as hyperbolic it has to be larger in size than ε₂ in both, and no such range is 0.05 eV wide. Within that stretch it comes nearest at 0.56 eV, where ε is 25 + 111i along a, −58 + 161i along b and −67 + 138i along c."]}, "run_times": {"this_property": ["r²SCAN single point with independent-particle optics (16 atoms, 180 k-points, 90-point k-mesh for the optics, 193 bands, k·p interpolation between the k-points): 67 s on 16 vCPUs (Intel Xeon)."]}}